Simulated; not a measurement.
{"formula": "K8Sb2Se", "space_group": "Immm", "property": "Bader charges", "method": {"name": "r²SCAN+rVV10, with Bader's analysis of the density", "program": "our DFT code", "known_error": "In our tests on over 100 crystals, our DFT code's and VASP's mean charges of an element differed by 0.01 e in the median, and by about 0.3 e at most, in perchlorates, where our DFT code's match a calculation with all the electrons."}, "notes": ["A Bader charge is not an oxidation state: in a salt it's usually smaller, and in an alloy it also counts how the atoms share the space.", "Our own script averages the atoms' charges, and gives any maximum of the density on a bond between two like atoms of a non-metal or metalloid to those atoms.", "The values leave out spin–orbit coupling.", "The remaining notes are on the crystal's structure and ground state.", "Without spin–orbit coupling, a narrow gap in r²SCAN+rVV10 of a compound of Sb, Te, Hg or Tl can be too wide as well as too narrow."], "structure": {"cell": {"a": 5.894, "b": 7.898, "c": 17.799}, "sites": [["K", "4g", 0, 0.2608, 0], ["K", "4i", 0, 0, 0.1972], ["K", "8l", 0, 0.2446, 0.3565], ["Sb", "4j", 0.5, 0, 0.3234], ["Se", "2b", 0, 0.5, 0.5]], "relaxed_in": "r²SCAN+rVV10", "starting_structure": "a calculated one from the Alexandria database"}, "values": {"mean_charges_e": {"K": 0.72, "Sb": -2.08, "Se": -1.59}, "mean_basin_volumes_Å3": {"K": 25.5, "Sb": 73.2, "Se": 59.8}}, "ground_state": {"method": "r²SCAN+rVV10", "program": "our DFT code", "energy_above_hull_meV_per_atom": 16, "magnetic_order": "none"}, "run_times": {"this_property": ["Our DFT code, r²SCAN+rVV10 single point with Bader charges (11 atoms, 120 k-points): 41 s on 4 vCPUs (Intel Xeon)."]}}